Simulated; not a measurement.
{"formula": "MnWO4", "space_group": "P2/c", "property": "the optical frequencies, with the atoms that move in each", "method": {"name": "lattice dynamics at Γ, starting from the crystal as relaxed in r²SCAN+rVV10", "program": "our DFT code", "run_in": "r²SCAN+rVV10", "as_run": ["Our DFT code calculated the vibrations at Γ from displacements in r²SCAN+rVV10, for the relaxed crystal, in its magnetic order."], "in_general": "The harmonic frequencies at the zone centre of the primitive cell are calculated in the ground state's own method and magnetic order, for a metal or an insulator. They leave out the longitudinal shift, anharmonicity and the rest of the zone, so they can't show that a crystal is stable. Against 15 or more crystals' measurements, r²SCAN's and HSE06's highest frequency was typically 2 or 3% off, more if soft. Our DFT code gives the force constants, or VASP the forces on displaced atoms, from which our own scripts take them. The scripts impose the crystal's symmetry and the acoustic sum rule, and find the modes."}, "notes": ["Our DFT code calculated the vibrations at Γ from displacements in r²SCAN+rVV10, for the relaxed crystal, in its magnetic order."], "structure": {"cell": {"a": 4.756, "b": 5.717, "c": 4.97, "beta": 91.02}, "sites": [["Mn", "2e", 0, 0.1796, 0.25], ["W", "2f", 0.5, 0.6807, 0.25], ["O", "4g", 0.2454, 0.1235, 0.6017], ["O", "4g", 0.2856, 0.3958, 0.0592]], "relaxed_in": "r²SCAN+rVV10", "starting_structure": "a measured one from the Crystallography Open Database"}, "values": {"lowest_optical_vibration_at_Γ_in_cm⁻¹": 95, "highest_vibration_at_Γ_without_the_longitudinal_shift_in_cm⁻¹": 842}, "notes_on_the_results": {"notes": ["Optical vibrations at Γ in cm⁻¹, each with the element that has the largest share of its kinetic energy: 95 (83% W), 132 (57% W), 156 (48% O), 168 (46% W), 176 (78% O), 183 (80% Mn), 185 (72% Mn), 204 (67% Mn), 220 (64% Mn), 242 (83% O), 270 (96% O), 272 (73% O), 287 (41% O), 295 (57% O), 305 (76% O), 314 (97% O), 340 (99% O), 340 (88% O), 374 (90% O), 402 (97% O), 425 (98% O), 453 (96% O), 482 (96% O), 506 (98% O), 544 (99% O), 545 (90% O), 656 (95% O), 659 (97% O), 689 (97% O), 748 (90% O), 766 (92% O), 831 (99% O), 842 (96% O). In a polar crystal these are the transverse frequencies.", "Each element's frequency in cm⁻¹, if one of its atoms moved in every primitive cell, all in step, with the other atoms held, as a root mean square over sites and directions: Mn 206, W 249 and O 504. The root mean square of all the frequencies at Γ, with the three acoustic ones as zero, is 432 cm⁻¹."]}, "run_times": {"this_calculation": ["Our DFT code, r²SCAN+rVV10 finite-difference Γ-point phonons with their ground state (24 atoms, 75 k-points, spin-polarised): 50 min on 16 vCPUs (AMD EPYC)."]}}